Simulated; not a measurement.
{"formula": "Ca2ZnIn", "space_group": "Fm-3m", "property": "orbital make-up of the electronic states", "method": {"name": "r²SCAN, with Löwdin's projections of the states", "program": "our DFT code", "known_error": "In our tests on 61 crystals, our DFT code and VASP agreed within 0.05 eV on a centre and 1 point on a share nine times in ten, but another choice of orbitals often changes a share by 10 to 60% of itself, and typically moves a centre by 0.1 eV, or by 0.3 for an early metal's d and 0.7 for a metal's p."}, "notes": ["Our DFT code projects the states on free atoms' orbitals, made orthogonal by Löwdin's method, and our own script averages over energy, so counts and shares are approximate.", "A shell's centre is the mean energy of the middle 80% of its filled states, over all its element's atoms, and its marks are the means around their 10% and 90% points. Its count includes its share of the bonds, so a formally empty shell has one too.", "In our tests against measurement (in arXiv:1505.05245 and arXiv:2007.11150), r²SCAN put the d states of Zn and Cd 1.6 to 3.2 eV too high.", "Energies are from the Fermi level, and states are counted down to −17 eV. A shell may have gaps between its marks, so its centre is a mean and needn't be a level. Weight in a distant band can pull a mark far out, and the centre too.", "Densities of states are of both spins, and are converged to about 5%, except beside narrow peaks and in dips. Those at the Fermi level are averaged over about 0.1 eV, so beside a steep edge they take in its tail.", "The rest of the states lies in shells that aren't named, such as most elements' outer s, or in no orbital, as between the atoms. Most metals' empty p shells aren't projected on, so their neighbours' counts and shares take in part of that weight.", "The empty d shell of Ca is projected on for the shares, and not for the counts.", "The d shell of Ca is wide enough to take in part of the neighbours' states, so its weight at the Fermi level can be too high.", "These states are calculated without spin–orbit coupling, which would split In 5p."], "structure": {"cell": {"a": 7.515}, "sites": [["Ca", "8c", 0.25, 0.25, 0.25], ["Zn", "4a", 0, 0, 0], ["In", "4b", 0.5, 0.5, 0.5]], "relaxed_in": "r²SCAN", "starting_structure": "a calculated one from the Alexandria database"}, "values": {"filled_shells": {"Zn 3d": {"electrons_per_atom": 10.0, "centre_eV": -7.15, "lower_mark_eV": -7.2, "upper_mark_eV": -7.1}, "In 5s": {"electrons_per_atom": 1.6, "centre_eV": -5.27, "lower_mark_eV": -6.4, "upper_mark_eV": -3.1}, "In 5p": {"electrons_per_atom": 3.6, "centre_eV": -1.22, "lower_mark_eV": -3.6, "upper_mark_eV": -0.3}}, "states_at_the_fermi_level_per_eV_per_atom": 0.5, "mean_states_per_eV_per_atom_in_ranges_from_the_fermi_level": {"−1.5 to 0 eV": 0.65, "−0.3 to 0 eV": 0.53, "0 to 0.3 eV": 0.51, "0 to 1.5 eV": 0.42}, "shares_at_the_fermi_level_percent": {"In 5p": 41, "Ca 3d": 39, "In 5s": 1, "the rest": 19}, "states_at_the_fermi_level_per_eV_per_atom_of_its_element": {"Ca 3d": 0.39, "Zn 3d": 0.007, "In 5s": 0.018, "In 5p": 0.82}}, "ground_state": {"method": "r²SCAN", "program": "our DFT code", "energy_above_hull_meV_per_atom": 30, "magnetic_order": "none"}, "notes_on_the_results": {"notes": ["Within 1.5 eV of the Fermi level the density of states, per eV and atom and averaged over about 0.1 eV, is highest (1.04) at −0.95 eV. It stays above half of that from −1.23 to −0.12 eV. Within 1.5 eV of the Fermi level it is lowest (0.20) at +0.50 eV."]}, "run_times": {"this_property": ["Our DFT code, r²SCAN single point with density of states, 2 runs (4 atoms, 8×8×8 k-mesh, 15×15×15 k-mesh for the density of states): 9 to 11 s each on 4 vCPUs (AMD EPYC).", "Of these, the runs added for the analysis of the shells (methods run: r²SCAN) used 44 vCPU-seconds.", "Of these, the runs added for the analysis of the Fermi level (methods run: r²SCAN) used 36 vCPU-seconds.", "A calculation may also rest on runs that weren't added for it."]}}